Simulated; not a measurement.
{"formula": "MgGa2Br8", "space_group": "C2/m", "property": "relaxed structure and formation energy", "method": {"name": "r²SCAN+rVV10", "program": "dft", "known_error": "On crystals of molecules or chains in our tests, it missed measured formation enthalpies by 0.07 eV per atom and volumes by 3% on average. Its competing phases and elements may have used any of our builds. Put on one zero, their energies agreed within 0.13 meV per atom in nine of ten, but about one magnetic run in fifty ended in another state."}, "notes": ["The hull is built from a list of measured and predicted phases of these elements, in the same method. Most of those were relaxed by a learned potential and then loosely by DFT, which in a few left the potential's cell as it was.", "A label such as Br1 counts that element's sites, in the structure's order.", "The formation energy is relative to hcp Mg, α-Ga and solid Br₂.", "The gap of a halide in r²SCAN+rVV10 is typically 25 to 35% too narrow, by our tests."], "caution": "Some of these results are doubtful; see the notes after them.", "structure": {"cell": {"a": 13.319, "b": 8.052, "c": 6.292, "beta": 92.79}, "sites": [["Mg", "2a", 0, 0, 0], ["Ga", "4i", 0.1775, 0, 0.6222], ["Br", "4i", 0.1741, 0, 0.2485], ["Br", "4i", 0.3426, 0, 0.7392], ["Br", "8j", 0.0852, 0.2255, 0.758]], "relaxed_in": "r²SCAN+rVV10", "before_relaxation": {"source": "a calculated one from the Alexandria database", "space_group": "C2/m", "cell": {"a": 11.951, "b": 10.907, "c": 6.417, "beta": 93.67}, "sites": [["Mg", "2a", 0, 0, 0], ["Ga", "4i", 0.2058, 0, 0.6387], ["Br", "4i", 0.1961, 0, 0.2671], ["Br", "4i", 0.3924, 0, 0.7537], ["Br", "8j", 0.1013, 0.1682, 0.7729]]}}, "values": {"formation_energy_eV_per_atom": -1.132, "energy_above_hull_meV_per_atom": 7, "cohesive_energy_eV_per_atom": 2.93, "band_gap_eV": 3.47, "gap_is_direct": false, "least_direct_gap_eV": 3.5, "density_g_per_cm3": 3.96, "volume_Å3_per_atom": 30.63, "magnetic_order": "none", "dimensions_of_bonding": 1, "is_polar": false, "nearest_neighbours_Å": {"Ga–Br": 2.28, "Mg–Br": 2.66}, "neighbours": {"Mg": "6 Br (4 at 2.66 and 2 at 2.73 Å) [MgBr₆ octahedron, angles 86 to 94°]", "Ga": "4 Br (1 at 2.28, 1 at 2.35 and 2 at 2.38 Å) [GaBr₄ tetrahedron, angles 100 to 113°]", "Br1": "1 Ga at 2.35 Å and 1 Mg at 2.73 Å", "Br2": "1 Ga at 2.28 Å", "Br3": "1 Ga at 2.38 Å and 1 Mg at 2.66 Å"}, "shortest_distances_of_other_pairs_Å": {"Mg–Ga": 3.43}, "lowest_mixture_of_other_formulas": [{"formula": "GaBr3", "space_group": "P2_1/c", "share_of_atoms": 0.727, "formation_energy_eV_per_atom": -0.912, "structure_is_from": "the Materials Project"}, {"formula": "MgBr2", "space_group": "P-3m1", "share_of_atoms": 0.273, "formation_energy_eV_per_atom": -1.71, "structure_is_from": "the Materials Project"}], "energy_above_that_mixture_meV_per_atom": -3}, "notes_on_the_results": {"notes": ["DFT reaches this structure both by itself and after a learned potential has taken the relaxation's first steps. No distortion of lower symmetry was looked for, except any that an order of spins or orbitals brings, so the crystal may be unstable against one.", "The crystal's relaxation moved far from the starting structure.", "Through its 6 Br, Mg shares edges with 2 Ga, and corners with 2 Ga. Through its 4 Br, Ga shares an edge with 1 Mg, and a corner with 1 Mg.", "The strongest bonds, judged by their lengths, form chains, and the shortest contact between those is Br–Br at 3.90 Å.", "The crystal lies 7 meV per atom above another structure of this formula, one built by analogy with a form of MgAl₂Cl₈, in space group C2/c. That structure has a formation energy of −1.140 eV per atom and 30.2 Å³ per atom, and is listed with 22 atoms in its primitive cell. On its own mesh of k-points, that structure's gap is 3.5 eV in r²SCAN+rVV10.", "No moments survive from a start with parallel spins.", "The band gap is indirect, from a point near k = (0.33, 0, 0.12) to Γ. At their nearest, the two edges' k-points lie 0.21 Å⁻¹ apart. The least direct gap lies at Γ. Here k is in the reciprocal axes of the conventional cell."]}, "run_times": {"relaxation_and_ground_state": ["The learned potential PET-MAD, first guess at the structure, which DFT may not use (11 atoms): 16 s on 4 vCPUs (AMD EPYC).", "r²SCAN+rVV10 single point, 2 runs (11 atoms, 30 k-points, spin-polarised): 19 to 41 s each on 4 vCPUs (Intel Xeon).", "r²SCAN+rVV10 relaxation, 4 runs (11 atoms): from 5 s (24 k-points, 2 steps) to 20 s (30 k-points, 11 steps) on 16 vCPUs (Intel Xeon), summing to 43 s.", "r²SCAN+rVV10 relaxation (11 atoms, 16 k-points, 10 steps): 57 s on 4 vCPUs (Intel Xeon).", "r²SCAN+rVV10 single point with band energies (11 atoms, 30 k-points, bands at 68 k-points): 10 s on 16 vCPUs (Intel Xeon).", "r²SCAN+rVV10 single point with band energies (11 atoms, 30 k-points, bands at 29 k-points): 35 s on 4 vCPUs (Intel Xeon).", "Together these used 25 vCPU-minutes."]}}